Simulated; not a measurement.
{"property": "core-level binding energies and their shifts (XPS)", "surface": "bare Ir(111)", "species": "What this step leaves on the surface.", "step": "Further dissociation, on bare Ir(111): first Ti(NMe₂)₄ dissociates at its bond to NMe₂; and in this step the fragment gives NMe₂ to the face", "equation": "Ti(NMe₂)₃* → Ti(NMe₂)₂* + NMe₂*", "notation": "A star marks what is bound to the surface. NMe₂ is dimethylamido.", "molecules": ["Ti(NMe₂)₄, tetrakis(dimethylamido)titanium (TDMAT)"], "structure_from": "r²SCAN+rVV10 in our DFT code relaxed it, after a search with a learned potential. Nothing here shows that the step occurs, and the product may have lower forms.", "series": ["Core levels after a step on several surfaces: first Ti(NMe₂)₄ dissociates at its bond to NMe₂; and in this step the fragment gives NMe₂ to the face, changing the surface", "Core levels after a step on bare Ir(111): first TiL₄ dissociates at its bond to L; and in this step the fragment gives L to the face, changing the ligand L", "Core levels after a step on bare Ir(111): Ti(NMe₂)₄ loses one NMe₂ after another, the first as it arrives from the gas, changing the number of ligands already lost"], "slab": "The slab was cut from the bulk crystal, with 4 atomic layers. The lowest 2 are held at the bulk's places. Here its cell has 64 Ir, Ti, 8 C, 4 N and 24 H in all, on 1.02 nm², which makes 0.98 of the added species per nm².", "definition": "A binding energy is the energy that takes one electron out of that atom's core shell, with the other electrons relaxed and the nuclei held, as in the main line of an X-ray photoelectron spectrum (XPS). It counts from the Fermi level. For a shift from a gas, the clean face's work function is added. A shift is this line less the other, so that a positive one is a higher binding energy. Its initial-state part is the change in the depth of the shell's Kohn–Sham level without a hole, and its final-state part is the rest, which is negative where the hole is better screened. Satellites, multiplets and vibrations are left out.", "method": "Plane-wave PAW DFT in VASP 6.6.1, in r²SCAN, RPBE and PBEsol, all on that one structure, with a cutoff of 450 eV, real-space projectors, Gaussian smearing of 0.15 eV, a shifted 3×3 mesh, and the Coulomb kernel cut off across the vacuum. The PAW files are Ir, Ti_sv, C, N_GW and H. Each energy is the difference of two self-consistent total energies, with and without the hole (ΔSCF). The hole is spherical and has no spin, and the rest of the core is frozen. The runs have no spin. The electron goes to the Fermi level. Our own classical correction, for a charge and its mirror image with the calculated dipole, takes out the repulsion of the hole's periodic images. Charges are Bader's, from critic2, and count the hole's own. They're only a rough guide to a shift, since a hole makes its atom's basin swell, and the border between two atoms of one element moves easily. So a species' gain of Bader electrons overstates what the hole draws from the slab, most of all where its atom is bonded to the surface. A bond here is a distance within about 0.4 Å of the sum of two covalent radii.", "scale": "The calculation gives only differences, so each functional is made to match one measured line of each element, which no shift depends on: Ti 2p3/2 at 453.8 eV from the Fermi level in titanium (as given by the X-Ray Data Booklet); N 1s at 405.52 eV in NH3 gas (as given by Jana and Herbert, 2023); C 1s at 290.84 eV in CH4 gas (as given by Wang and Chong, 2025); Ir 4f7/2 at 60.8 eV from the Fermi level in iridium (as given by the X-Ray Data Booklet).", "known_errors": "Our lab check was on faces of metals, clean and with atoms or small molecules. r²SCAN missed 19 measured shifts of the substrate's own top atoms by 0.07 eV on average, or 20% of their mean size (RPBE by 0.06 eV and PBEsol by 0.06 eV), and by 0.1 at most, and had the right sign in 15 of the 15 of 0.2 eV or more. It missed 34 binding energies by 0.20 eV on average, or 0.05% (RPBE by 0.26 eV and PBEsol by 0.27 eV), and by 0.7 at most. In a change of those from one species or surface to another it missed by 0.29 eV, or 23% of the changes' mean size. That met our own marks. It had no case like this one, with such a species on this sort of substrate, so these values' errors may be larger. A transition metal's own line in a compound is less sure: r²SCAN missed 6 measured shifts of Ti, Cr, Fe and Co between gases by 0.45 eV on average, or 18% (HSE06 by 0.30 eV). The scale of Ti is set in a metallic crystal, and carries over to other materials less well. On such scales r²SCAN's binding energies of gases were off from measurements by -0.1 to +0.1 eV for Sn, -1.2 to -0.3 eV for Ti, -1.1 to -0.3 eV for Cr, +0.3 to +0.4 eV for Fe and +0.2 to +0.9 eV for Co (at most 0.3%), and no other element was tested. A distance between such a line and another element's has that error too, and shifts between like compounds should be surer. On the molecules by which we chose the PAW files, r²SCAN's shifts differed on average from those of all-electron PySCF, whose whole core relaxes, by 0.09 eV for Ti (3%; 3 molecules; 0.10 eV in the final-state part alone), 0.04 eV for N (1%; 8 molecules; 0.02 eV in the final-state part alone) and 0.05 eV for C (1%; 10 molecules; 0.03 eV in the final-state part alone). No all-electron calculation has tested the frozen core of Ir. In tests on Al, Cu or Ru, a line moved by 0.02 eV on average and 0.07 at most with the holes twice as far apart, at the same coverage (6 holes, in PBEsol); by 0.01 eV on average and 0.02 at most with a finer k-mesh (6 holes, in PBEsol); by 0.04 eV on average and 0.14 at most with a cutoff of 600 eV and exact projectors (6 holes, in r²SCAN). At the top of a tall species the holes' distance moved one by 0.11 eV. No thicker slab of a metal was tested. No shift of a surface species from a free molecule was checked against measurements, and such a one also has the error of the face's vacuum level. The lines are for this coverage, and include the field of the species in the other cells. In three PBEsol tests outside metals, a quarter of the coverage moved a line by 0.14 to 0.37 eV, or 14 to 27% of the species' change to the vacuum level. A line also depends on its structure: bonds 0.02 Å shorter moved one molecule's Hf 4f by 0.22 eV.", "substrate": {"about": "Its own lines are of a hole in a supercell of 64 atoms of the bulk crystal, at the slab's calculated lattice. The scales' crystals have lattices of their own, so even a pure metal's line can differ a little from the one that sets its scale.", "binding_energy_eV": {"Ir 4f7/2": {"r²SCAN": 60.81, "RPBE": 60.81, "PBEsol": 60.81}}, "clean_face's_work_function_eV": {"r²SCAN": 5.56, "RPBE": 5.35, "PBEsol": 5.64}, "work_function_with_the_species_in_r²SCAN_eV": 3.4}, "lines": [{"line": "Ti 2p3/2", "atom": "Ti1", "which_is": "Ti in C4H12N2Ti, bonded to 2 N, and to 3 Ir of the surface", "atoms_like_it_with_itself": 1, "bond_lengths_ang": {"N": [1.93, 2.04], "surface Ir": [2.38, 2.54, 2.74]}, "height_over_the_clean_face's_outermost_heavy_atom_ang": 2.0, "doubt": "So cases with and without spin compare poorly.", "binding_energy_eV": {"RPBE": 454.54, "PBEsol": 454.51}, "shifts": [{"from": "free Ti(NMe2)4's Ti bonded to 4 N", "eV": {"r²SCAN": -0.4, "RPBE": -0.5, "PBEsol": -0.15}, "initial-state_part_in_r²SCAN_eV": 2.32, "final-state_part_in_r²SCAN_eV": -2.72}], "in_r²SCAN": {"bader_charge_without_and_with_the_hole_e": [1.71, 1.35], "species'_gain_of_bader_electrons_with_the_hole": 1.2, "correction_for_the_hole's_images_already_included_eV": 0.0}}, {"line": "N 1s", "atom": "N2", "which_is": "N in C2H6N, bonded to 2 C, and to 2 Ir of the surface", "atoms_like_it_with_itself": 1, "bond_lengths_ang": {"C": [1.47, 1.47], "surface Ir": [2.11, 2.19]}, "height_over_the_clean_face's_outermost_heavy_atom_ang": 1.8, "binding_energy_eV": {"r²SCAN": 398.68, "RPBE": 398.76, "PBEsol": 398.94}, "shifts": [{"from": "free Ti(NMe2)4's N bonded to 2 C and Ti", "eV": {"r²SCAN": 1.41, "RPBE": 1.34, "PBEsol": 1.59}, "initial-state_part_in_r²SCAN_eV": 4.11, "final-state_part_in_r²SCAN_eV": -2.7}], "in_r²SCAN": {"bader_charge_without_and_with_the_hole_e": [-1.0, -1.1], "species'_gain_of_bader_electrons_with_the_hole": 0.79, "correction_for_the_hole's_images_already_included_eV": 0.0}}, {"line": "C 1s", "atom": "C3", "which_is": "C in C2H6N, bonded to 3 H and N", "atoms_like_it_with_itself": 4, "bond_lengths_ang": {"H": [1.1, 1.1, 1.11], "N": [1.44]}, "height_over_the_clean_face's_outermost_heavy_atom_ang": 2.8, "binding_energy_eV": {"r²SCAN": 284.84, "RPBE": 284.86, "PBEsol": 284.85}, "shifts": [{"from": "free Ti(NMe2)4's C bonded to 3 H and N (the mean of 8 such atoms, at 290.83 eV in r²SCAN, which lie from 290.77 to 290.88)", "eV": {"r²SCAN": -0.43, "RPBE": -0.54, "PBEsol": -0.31}, "initial-state_part_in_r²SCAN_eV": 1.96, "final-state_part_in_r²SCAN_eV": -2.39}], "in_r²SCAN": {"bader_charge_without_and_with_the_hole_e": [0.37, -0.76], "species'_gain_of_bader_electrons_with_the_hole": 0.67, "range_of_the_like_atoms'_initial-state_shifts_from_this_one_eV": [-0.02, 0.32], "correction_for_the_hole's_images_already_included_eV": -0.01}}, {"line": "N 1s", "atom": "N4", "which_is": "N in C2H6N, bonded to 2 C, and to Ir of the surface", "atoms_like_it_with_itself": 1, "bond_lengths_ang": {"C": [1.44, 1.44], "surface Ir": [1.98]}, "height_over_the_clean_face's_outermost_heavy_atom_ang": 2.2, "binding_energy_eV": {"r²SCAN": 397.35, "RPBE": 397.44, "PBEsol": 397.64}, "shifts": [{"from": "free Ti(NMe2)4's N bonded to 2 C and Ti", "eV": {"r²SCAN": 0.08, "RPBE": 0.03, "PBEsol": 0.28}, "initial-state_part_in_r²SCAN_eV": 3.06, "final-state_part_in_r²SCAN_eV": -2.98}], "in_r²SCAN": {"bader_charge_without_and_with_the_hole_e": [-1.05, -1.12], "species'_gain_of_bader_electrons_with_the_hole": 0.8, "correction_for_the_hole's_images_already_included_eV": -0.01}}, {"line": "N 1s", "atom": "N5", "which_is": "N in C4H12N2Ti, bonded to 2 C and Ti, and to Ir of the surface", "atoms_like_it_with_itself": 1, "bond_lengths_ang": {"C": [1.46, 1.47], "Ti": [2.04], "surface Ir": [2.17]}, "height_over_the_clean_face's_outermost_heavy_atom_ang": 2.3, "binding_energy_eV": {"r²SCAN": 398.48, "RPBE": 398.52, "PBEsol": 398.68}, "shifts": [{"from": "free Ti(NMe2)4's N bonded to 2 C and Ti", "eV": {"r²SCAN": 1.21, "RPBE": 1.11, "PBEsol": 1.33}, "initial-state_part_in_r²SCAN_eV": 3.46, "final-state_part_in_r²SCAN_eV": -2.25}], "in_r²SCAN": {"bader_charge_without_and_with_the_hole_e": [-1.17, -1.17], "species'_gain_of_bader_electrons_with_the_hole": 0.76, "correction_for_the_hole's_images_already_included_eV": -0.01}}, {"line": "N 1s", "atom": "N6", "which_is": "N in C4H12N2Ti, bonded to 2 C and Ti", "atoms_like_it_with_itself": 1, "bond_lengths_ang": {"C": [1.44, 1.45], "Ti": [1.93]}, "height_over_the_clean_face's_outermost_heavy_atom_ang": 3.6, "binding_energy_eV": {"r²SCAN": 397.61, "RPBE": 397.64, "PBEsol": 397.79}, "shifts": [{"from": "free Ti(NMe2)4's N bonded to 2 C and Ti", "eV": {"r²SCAN": 0.34, "RPBE": 0.22, "PBEsol": 0.44}, "initial-state_part_in_r²SCAN_eV": 2.17, "final-state_part_in_r²SCAN_eV": -1.83}], "in_r²SCAN": {"bader_charge_without_and_with_the_hole_e": [-1.26, -1.19], "species'_gain_of_bader_electrons_with_the_hole": 0.79, "correction_for_the_hole's_images_already_included_eV": -0.07}}, {"line": "C 1s", "atom": "C7", "which_is": "C in C4H12N2Ti, bonded to 3 H and N", "atoms_like_it_with_itself": 4, "bond_lengths_ang": {"H": [1.09, 1.1, 1.1], "N": [1.46]}, "height_over_the_clean_face's_outermost_heavy_atom_ang": 3.0, "binding_energy_eV": {"r²SCAN": 285.3, "RPBE": 285.29, "PBEsol": 285.24}, "shifts": [{"from": "free Ti(NMe2)4's C bonded to 3 H and N (the mean of 8 such atoms, at 290.83 eV in r²SCAN, which lie from 290.77 to 290.88)", "eV": {"r²SCAN": 0.04, "RPBE": -0.11, "PBEsol": 0.09}, "initial-state_part_in_r²SCAN_eV": 2.14, "final-state_part_in_r²SCAN_eV": -2.1}], "in_r²SCAN": {"bader_charge_without_and_with_the_hole_e": [0.3, -0.8], "species'_gain_of_bader_electrons_with_the_hole": 0.66, "range_of_the_like_atoms'_initial-state_shifts_from_this_one_eV": [-0.31, 0.16], "correction_for_the_hole's_images_already_included_eV": -0.02}}, {"line": "Ir 4f7/2", "atom": "Ir8", "which_is": "surface Ir bonded to 9 Ir, and to N and Ti of the species", "atoms_like_it_with_itself": 1, "bond_lengths_ang": {"Ir": "2.68 to 2.82", "species N": [2.17], "species Ti": [2.74]}, "height_over_the_clean_face's_outermost_heavy_atom_ang": 0.2, "binding_energy_eV": {"r²SCAN": 60.73, "RPBE": 60.72, "PBEsol": 60.72}, "shifts": [{"from": "the substrate's own line", "eV": {"r²SCAN": -0.08, "RPBE": -0.09, "PBEsol": -0.09}, "initial-state_part_in_r²SCAN_eV": -0.19, "final-state_part_in_r²SCAN_eV": 0.11}], "in_r²SCAN": {"bader_charge_without_and_with_the_hole_e": [0.04, -0.11], "correction_for_the_hole's_images_already_included_eV": 0.0}}, {"line": "Ir 4f7/2", "atom": "Ir9", "which_is": "surface Ir bonded to 9 Ir, and to Ti of the species", "atoms_like_it_with_itself": 2, "bond_lengths_ang": {"Ir": "2.65 to 2.82", "species Ti": [2.54]}, "height_over_the_clean_face's_outermost_heavy_atom_ang": 0.1, "binding_energy_eV": {"r²SCAN": 60.34, "RPBE": 60.34, "PBEsol": 60.35}, "shifts": [{"from": "the substrate's own line", "eV": {"r²SCAN": -0.47, "RPBE": -0.47, "PBEsol": -0.46}, "initial-state_part_in_r²SCAN_eV": -0.58, "final-state_part_in_r²SCAN_eV": 0.11}], "in_r²SCAN": {"bader_charge_without_and_with_the_hole_e": [-0.37, -0.49], "range_of_the_like_atoms'_initial-state_shifts_from_this_one_eV": [0.0, 0.08], "correction_for_the_hole's_images_already_included_eV": 0.0}}, {"line": "Ir 4f7/2", "atom": "Ir10", "which_is": "surface Ir bonded to 9 Ir, and to N of the species", "atoms_like_it_with_itself": 3, "bond_lengths_ang": {"Ir": "2.63 to 2.77", "species N": [2.11]}, "height_over_the_clean_face's_outermost_heavy_atom_ang": 0.1, "binding_energy_eV": {"r²SCAN": 60.71, "RPBE": 60.7, "PBEsol": 60.71}, "shifts": [{"from": "the substrate's own line", "eV": {"r²SCAN": -0.1, "RPBE": -0.11, "PBEsol": -0.1}, "initial-state_part_in_r²SCAN_eV": -0.2, "final-state_part_in_r²SCAN_eV": 0.1}], "in_r²SCAN": {"bader_charge_without_and_with_the_hole_e": [0.12, -0.04], "range_of_the_like_atoms'_initial-state_shifts_from_this_one_eV": [-0.13, 0.27], "correction_for_the_hole's_images_already_included_eV": 0.0}}], "agreement_of_the_functionals": {"shifts_whose_sign_they_agree_on": 6, "shifts_whose_sign_they_disagree_on": 0, "other_shifts_within_0.1_eV_of_zero_in_one_or_more": 4, "their_mean_span": "0.17 eV, or 38% of the shifts' mean size"}, "clean_face's_top_atoms'_binding_energies_in_r²SCAN_eV": ["Ir bonded to 9 Ir, 0.0 Å deep: 60.34", "Ir bonded to 12 Ir, 2.2 Å deep: 60.96"], "structure": {"about": "In Å, with z along the outward normal. The atoms with lines are numbered, and the rest of the species and the slab's nearest atoms follow.", "cell_ang": [[10.844, 0.0, 0.0], [-5.422, 9.391, 0.0], [0.0, 0.0, 23.0]], "atoms": ["Ti1 0.00 0.00 0.00", "N2 -0.33 -4.44 -0.22", "C3 -0.03 4.93 0.81", "N4 -1.00 4.12 0.13", "N5 1.89 -0.72 0.29", "N6 -1.09 -0.14 1.58", "C7 1.97 -2.01 0.98", "Ir8 1.82 -0.84 -1.87", "Ir9 0.41 1.57 -1.95", "Ir10 -0.93 -5.53 -1.92", "C 2.90 0.17 0.87", "H 2.92 -2.51 0.74", "H 1.91 -1.86 2.06", "H 1.17 -2.65 0.64", "H 3.91 -0.20 0.66", "H 2.77 0.23 1.96", "H 2.82 1.18 0.45", "C -1.37 -3.89 0.66", "C 0.62 -5.14 0.66", "H -0.94 -3.15 1.35", "H -2.16 -3.37 0.09", "H -1.85 -4.69 1.23", "H 0.89 -4.51 1.51", "H 1.55 -5.38 0.12", "H 0.18 -6.07 1.02", "C -0.45 0.08 2.86", "C -2.51 -0.36 1.72", "H 0.62 0.29 2.74", "H -0.54 -0.79 3.52", "H -0.89 0.94 3.39", "H -2.72 -1.23 2.37", "H -3.00 0.51 2.18", "H -2.97 -0.53 0.75", "C -1.52 3.10 1.00", "H -1.95 3.56 1.91", "H -2.27 2.49 0.50", "H -0.71 2.43 1.33", "H 0.95 4.41 0.86", "H 0.14 5.88 0.28", "H -0.36 5.15 1.83", "Ir -0.94 3.88 -1.84", "Ir -2.36 -3.15 -2.07", "Ir 0.40 -3.26 -1.92", "Ir 1.80 -5.58 -2.07", "Ir -1.00 -0.87 -1.97", "Ir -5.01 -3.15 -2.06", "Ir -2.29 -7.85 -2.04", "Ir 1.77 3.84 -2.03", "Ir 3.14 -3.17 -2.04", "Ir 4.50 -0.84 -2.04", "Ir -0.94 2.31 -4.18", "Ir -2.31 1.49 -2.03", "Ir 0.41 -7.89 -2.04", "Ir 1.73 -2.39 -4.13", "Ir 1.77 2.29 -4.22", "Ir -0.95 -7.07 -4.18", "Ir 0.41 -0.05 -4.17", "Ir 3.10 -0.05 -4.19", "Ir 0.41 -4.74 -4.21", "Ir -2.30 -4.75 -4.20", "Ir -3.67 -0.83 -2.04"]}, "run_times": ["the ground state of a slab in VASP, in PBEsol and then RPBE and then r²SCAN (101 atoms): 2,419 s on 16 vCPUs (Intel Xeon).", "a core hole of a slab in VASP, in PBEsol and then RPBE and then r²SCAN, 10 runs (101 atoms): 1,859 to 3,471 s each on 16 vCPUs (AMD EPYC, Intel Xeon)."]}